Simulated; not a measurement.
{"formula": "SrCa3Ru2O8", "space_group": "Iba2", "property": "electric field gradients and quadrupole couplings", "method": {"name": "r²SCAN", "program": "dft", "known_error": "In our tests on 74 crystals, none a known magnet or with a U, 83 quadrupole couplings lay typically 10% from the measured ones, but small ones can be far off, and in four salts with nearly degenerate d orbitals Fe's Mössbauer splittings were mostly 1.6 to 3 times too large."}, "notes": ["The gradients are for atoms at rest. Vzz is the tensor's principal value of largest size. A coupling is the size of eQVzz/h, for the isotope's tabulated quadrupole moment Q (Stone, IAEA, INDC(NDS)-0833, 2021). A site's number counts its element's sites in the structure's order.", "The gradients are those of the magnetic state, whose order, uneven filling of the orbitals or slight distortion can give a site a gradient or an asymmetry that the structure's symmetry forbids. Where it makes a site's atoms differ, the largest is given. An NQR line leaves out the hyperfine field of that order, which would split it.", "The remaining notes are on the crystal's structure and ground state.", "Without a U, r²SCAN can turn an insulating oxide or halide with moments into a metal.", "r²SCAN can give a metal moments that are too large, or that the real one lacks, and can choose the wrong order."], "caution": "Some of these results are doubtful; see the notes after them.", "structure": {"cell": {"a": 5.328, "b": 5.328, "c": 25.18}, "sites": [["Sr", "4a", 0, 0, 0], ["Ca", "4a", 0, 0, 0.1526], ["Ca", "4b", 0, 0.5, 0.2487], ["Ca", "4b", 0, 0.5, 0.3999], ["Ru", "4a", 0, 0, 0.3238], ["Ru", "4b", 0, 0.5, 0.0781], ["O", "4a", 0, 0, 0.2423], ["O", "4a", 0, 0, 0.4047], ["O", "4b", 0, 0.5, 0.1594], ["O", "4b", 0, 0.5, 0.4936], ["O", "8c", 0.1852, 0.3148, 0.3242], ["O", "8c", 0.1937, 0.1937, 0.5795]], "relaxed_in": "r²SCAN", "starting_structure": "a calculated one from the Materials Project"}, "values": {"sites": {"Sr": {"Vzz_1e21_V_per_m2": -6.31, "asymmetry": 0.9, "isotope": "87Sr", "quadrupole_coupling_size_MHz": 46.5, "highest_NQR_line_MHz": 7.22}, "Ca1": {"Vzz_1e21_V_per_m2": -4.53, "asymmetry": 0.71, "isotope": "43Ca", "quadrupole_coupling_size_MHz": 4.47, "highest_NQR_line_MHz": 0.907}, "Ca2": {"Vzz_1e21_V_per_m2": -4.85, "asymmetry": 0.63, "isotope": "43Ca", "quadrupole_coupling_size_MHz": 4.79, "highest_NQR_line_MHz": 0.982}, "Ca3": {"Vzz_1e21_V_per_m2": -3.78, "asymmetry": 0.78, "isotope": "43Ca", "quadrupole_coupling_size_MHz": 3.73, "highest_NQR_line_MHz": 0.746}, "Ru1": {"Vzz_1e21_V_per_m2": null}, "Ru2": {"Vzz_1e21_V_per_m2": null}, "O1": {"Vzz_1e21_V_per_m2": 5.08, "asymmetry": 0.02, "Vzz_axis": "along c (along its bonds to Ca and Ru)", "isotope": "17O", "quadrupole_coupling_size_MHz": 3.15, "highest_NQR_line_MHz": 0.944}, "O2": {"Vzz_1e21_V_per_m2": 5.05, "asymmetry": 0.03, "Vzz_axis": "along c (towards a neighbouring Ru)", "isotope": "17O", "quadrupole_coupling_size_MHz": 3.13, "highest_NQR_line_MHz": 0.939}, "O3": {"Vzz_1e21_V_per_m2": 6.35, "asymmetry": 0.02, "Vzz_axis": "along c (along its bonds to Ca and Ru)", "isotope": "17O", "quadrupole_coupling_size_MHz": 3.93, "highest_NQR_line_MHz": 1.18}, "O4": {"Vzz_1e21_V_per_m2": 6.77, "asymmetry": 0.02, "Vzz_axis": "along c (along its bonds to Ca and Ru)", "isotope": "17O", "quadrupole_coupling_size_MHz": 4.19, "highest_NQR_line_MHz": 1.26}, "O5": {"Vzz_1e21_V_per_m2": 8.09, "asymmetry": 0.11, "Vzz_axis": "at 15° to its shortest bond (to Ru)", "isotope": "17O", "quadrupole_coupling_size_MHz": 5.01, "highest_NQR_line_MHz": 1.5}, "O6": {"Vzz_1e21_V_per_m2": 8.08, "asymmetry": 0.08, "Vzz_axis": "at 13° to its shortest bond (to Ru)", "isotope": "17O", "quadrupole_coupling_size_MHz": 5.0, "highest_NQR_line_MHz": 1.5}}}, "ground_state": {"method": "r²SCAN", "program": "dft", "energy_above_hull_meV_per_atom": 37, "magnetic_order": "ferromagnetic", "kind_of_order_is_decided_in_this_method": false}, "notes_on_the_results": {"notes": ["In 10²¹ V/m², Vzz comes out as −2.28 (asymmetry 0.18) at Ru1 and +1.96 (asymmetry 0.02) at Ru2. That isn't given as a value, since it changes much with the k-points.", "By Löwdin's projections, O4's p orbital along the axis of Vzz holds 1.56 electrons, and the two across it 1.72 each on average; O5's p orbital along the axis of Vzz holds 1.52 electrons, and the two across it 1.71 each on average; O6's p orbital along the axis of Vzz holds 1.51 electrons, and the two across it 1.71 each on average. These counts move charge from anions to cations, so they compare only between sites with like neighbours, and to about 0.03 electron. In our tests an imbalance of under 0.2 electron followed the gradient poorly.", "At Sr, Ca1, Ca2 and Ca3, a coarser mesh of k-points may change the gradient by up to a quarter, or by 0.04 × 10²¹ V/m² where it is small.", "Where the asymmetry is near 1, Vzz's sign and axis say little.", "The remaining notes are on the crystal's structure and ground state.", "The magnetic order is undecided, since the lowest states are too close to rank with confidence.", "The ground state leaves out spin–orbit coupling, which is strong on Ru, and can change or remove the moments, and with them the order and any gap."]}, "run_times": {"this_property": ["r²SCAN single point with electric field gradients, 2 runs (28 atoms, spin-polarised): 1.7 min (144 k-points) and 3.0 min (320 k-points) on 16 vCPUs (AMD EPYC).", "r²SCAN single point (28 atoms, 240 k-points, spin-polarised): 2.8 min on 16 vCPUs (AMD EPYC).", "Together these used 2.0 vCPU-hours."]}}